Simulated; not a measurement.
{"formula": "MnNiSb", "space_group": "F-43m", "property": "sound speeds, the Debye temperature, and rough estimates of the thermal conductivity", "method": {"name": "Christoffel's equation for sound, starting from the crystal as relaxed in revPBE", "program": "dft", "run_in": "revPBE", "by_quantity": ["Debye temperature, longitudinal speed of sound, transverse speed of sound: revPBE, from the elastic constants"], "in_general": "The elastic constants, from strained cells in the ground state's own method, give the speeds and the Debye temperature. Cahill's model gives the conductivity of a glass, and Slack's formula a rough one for the crystal, with no scattering calculated and the anharmonicity guessed from Poisson's ratio. In our test on 51 measured crystals, with r²SCAN's elastic constants, Slack's was typically off by a factor of 2.6, either way. The ground state's own program gives the stresses. Our own scripts fit the elastic constants to them, and apply the published formulas."}, "values": {"longitudinal_sound_speed_of_a_polycrystal_in_km/s": 4.74, "shear_sound_speed_of_a_polycrystal_in_km/s": 2.54, "Debye_mean_of_the_sound_speeds_in_km/s": 2.83, "highest_sound_speed_in_any_direction_in_km/s": 4.83, "lowest_sound_speed_in_any_direction_in_km/s": 2.36, "acoustic_impedance_of_a_polycrystal_in_MRayl": 35.1, "Debye_temperature_from_the_elastic_constants_in_K": 325, "least_lattice_thermal_conductivity_at_300_K_by_Cahill's_model_in_W/(m_K)": 0.74, "lattice_thermal_conductivity_at_300_K_by_Slack's_formula_in_W/(m_K)": null}, "structure": {"cell": {"a": 5.953}, "sites": [["Mn", "4a", 0, 0, 0], ["Ni", "4c", 0.25, 0.25, 0.25], ["Sb", "4b", 0.5, 0.5, 0.5]], "relaxed_in": "revPBE", "starting_structure": "a measured one from the Crystallography Open Database"}, "notes_on_the_results": {"notes": ["Sound, from the elastic constants by the DFT code's revPBE: in a polycrystal 4.74 km/s lengthwise and 2.54 in shear, from a bulk modulus of 102 GPa, a shear modulus of 47.9 GPa and a density of 7.41 g/cm³. Its acoustic impedance is 35.1 MRayl.", "The three waves' speeds in km/s are 4.61, 2.67 and 2.67 along a. Over all directions they range from 2.36 to 4.83.", "Debye temperature: 325 K, from a mean speed of 2.83 km/s, which is over the single crystal's directions and weights the slowest waves most.", "Cahill's model gives 0.74 W/(m K) at 300 K for the conductivity that its lattice would have as a glass, which is roughly the least that it could have.", "In revPBE it is a metal, whose electrons carry and scatter heat, so Slack's estimate is left out."]}, "run_times": {"this_calculation": ["revPBE relaxation in a fixed cell for the elastic constants, 2 runs (3 atoms, 18×18×18 k-mesh, spin-polarised): 68 s (4 steps) and 92 s (3 steps) on 16 vCPUs (AMD EPYC).", "revPBE relaxation in a fixed cell for the elastic constants (3 atoms, 18×18×18 k-mesh, spin-polarised, 1 step): 21 s on 4 vCPUs (AMD EPYC).", "Together these used 44 vCPU-minutes."]}}